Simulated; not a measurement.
{"formula": "Tl3La2YSe6", "space_group": "C2/m", "property": "electric field gradients and quadrupole couplings", "method": {"name": "r²SCAN+rVV10", "program": "dft", "known_error": "In our tests on 74 crystals, 83 quadrupole couplings of various elements lay typically 10% from the measured ones, and within 25% four times in five, though small ones can be far off."}, "notes": ["The gradients are for atoms at rest. Vzz is the tensor's principal value of largest size. A coupling is the size of eQVzz/h, for the isotope's tabulated quadrupole moment Q (Stone, IAEA, INDC(NDS)-0833, 2021). A site's number counts its element's sites in the structure's order.", "Spin–orbit coupling is left out, which can move the gradients at and beside Tl. In our tests it moved some heavy elements' by next to nothing, and Bi's in Bi₂Se₃ by over half.", "We haven't compared a gradient at Tl1 and Tl2 with measurement, so the known error doesn't cover it.", "The remaining notes are on the crystal's structure and ground state.", "The gap in r²SCAN+rVV10 is typically 20 to 30% too narrow, by our tests."], "values": {"sites": {"Tl1": {"Vzz_1e21_V_per_m2": -6.15, "asymmetry": 0.73}, "Tl2": {"Vzz_1e21_V_per_m2": -5.32, "asymmetry": 0.19}, "La": {"Vzz_1e21_V_per_m2": 3.84, "asymmetry": 0.16, "Vzz_axis": "at 57° to its shortest bond (to Se)", "isotope": "139La", "quadrupole_coupling_size_MHz": 19.1, "highest_NQR_line_MHz": 4.09}, "Y": {"Vzz_1e21_V_per_m2": 0.78, "asymmetry": 0.6}, "Se1": {"Vzz_1e21_V_per_m2": 2.85, "asymmetry": 0.48}, "Se2": {"Vzz_1e21_V_per_m2": 2.61, "asymmetry": 0.44}}}, "structure": {"cell": {"a": 7.461, "b": 12.91, "c": 8.027, "beta": 108.02}, "sites": [["Tl", "2a", 0, 0, 0], ["Tl", "4g", 0, 0.3316, 0], ["La", "4h", 0, 0.1665, 0.5], ["Y", "2d", 0, 0.5, 0.5], ["Se", "4i", 0.2504, 0, 0.7144], ["Se", "8j", 0.2308, 0.3395, 0.7108]], "relaxed_in": "r²SCAN+rVV10", "starting_structure": "a calculated one from the Alexandria database"}, "ground_state": {"method": "r²SCAN+rVV10", "program": "dft", "energy_above_hull_meV_per_atom": 5, "magnetic_order": "none"}, "run_times": {"this_property": ["r²SCAN+rVV10 single point with electric field gradients (12 atoms, 5×5×5 k-mesh): 18 s on 16 vCPUs (Intel Xeon)."]}}